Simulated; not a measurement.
{"formula": "LiTl2VCl5", "space_group": "Cmc2_1", "property": "relaxed structure and formation energy", "method": {"name": "r²SCAN+U+rVV10 (U = 1 eV on V)", "program": "our DFT code", "known_error": "On oxides and halides with a U in our tests, it missed measured formation enthalpies by 0.03 eV per atom and volumes by 2% on average. Its competing phases and elements may have used any of our builds. Put on one zero, their energies agreed within 0.13 meV per atom in nine of ten, but about one magnetic run in fifty ended in another state."}, "notes": ["A learned potential took the relaxation's first steps, and DFT finished it. No distortion of lower symmetry was looked for, except any that an order of spins or orbitals brings, so the crystal may be unstable against one.", "The values with spin–orbit coupling rest on a further run, with no atom moved and the spins started along c. All the others leave it out. In our tests on six compounds, our DFT code and VASP differed by 0.01 eV per atom on average in the coupling's effect on the formation energy.", "The hull is built from a list of measured and predicted phases of these elements, in the same method. Most of those were relaxed by a learned potential and then loosely by DFT, which in a few left the potential's cell as it was.", "The energies of the metals with a U, and of O₂, F₂ and Cl₂, each have a shift that is fitted to measured formation enthalpies.", "A label such as Tl1 counts that element's sites, in the structure's order.", "The formation energy is relative to bcc Li, hcp Tl, V's fitted energy and Cl₂'s fitted energy.", "Our list of phases has no other structure of this formula, so none was compared.", "In our tests on five chlorides and bromides, the gap in r²SCAN with a U was up to 1.5 eV too narrow.", "With spin–orbit coupling a gap in r²SCAN+U+rVV10 is usually too narrow, so it needn't be nearer the real one than the gap without.", "r²SCAN+U+rVV10 can choose the wrong magnetic order, or give one to a crystal that really has none."], "caution": "Some of these results are doubtful; see the notes after them.", "structure": {"cell": {"a": 3.844, "b": 17.949, "c": 13.058}, "sites": [["Li", "4a", 0, 0.0613, 0], ["Tl", "4a", 0, 0.3678, 0.1427], ["Tl", "4a", 0, 0.3961, 0.7718], ["V", "4a", 0, 0.2919, 0.4297], ["Cl", "4a", 0, -0.0004, 0.1521], ["Cl", "4a", 0, 0.1546, 0.4524], ["Cl", "4a", 0, 0.1907, 0.0573], ["Cl", "4a", 0, 0.2205, 0.8054], ["Cl", "4a", 0, 0.4321, 0.4]], "relaxed_in": "r²SCAN+U+rVV10 (U = 1 eV on V)", "before_relaxation": {"source": "a calculated one from the Alexandria database", "space_group": "Cmc2_1", "cell": {"a": 3.889, "b": 18.209, "c": 13.641}, "sites": [["Li", "4a", 0, 0.0698, 0], ["Tl", "4a", 0, 0.3698, 0.1432], ["Tl", "4a", 0, 0.4045, 0.785], ["V", "4a", 0, 0.2872, 0.4245], ["Cl", "4a", 0, 0.0044, 0.1461], ["Cl", "4a", 0, 0.1534, 0.454], ["Cl", "4a", 0, 0.1977, 0.0437], ["Cl", "4a", 0, 0.2258, 0.8069], ["Cl", "4a", 0, 0.4253, 0.4008]]}}, "values": {"formation_energy_eV_per_atom": -1.498, "energy_above_hull_meV_per_atom": 30, "band_gap_eV": 2.09, "gap_is_direct": false, "least_direct_gap_eV": 2.22, "density_g_per_cm3": 4.75, "volume_Å3_per_atom": 25.03, "magnetic_order": "ferromagnetic", "kind_of_order_is_decided_in_this_method": false, "net_moment_μB_per_formula_unit": 3.0, "formation_energy_with_spin_orbit_eV_per_atom": -1.458, "band_gap_with_spin_orbit_eV": 1.82, "dimensions_of_bonding": 3, "is_polar": true, "nearest_neighbours_Å": {"Li–Cl": 2.27, "V–Cl": 2.48, "Tl–Cl": 3.05}, "neighbours": {"Li": "4 Cl (1 at 2.27, 2 at 2.33 and 1 at 2.44 Å) [LiCl₄, with angles of 97, 101, 111 and 121°]", "Tl1": "8 Cl at 3.05 to 3.55 Å", "Tl2": "6 Cl (2 at 3.11, 3 at 3.18 and 1 at 3.51 Å) [2 more Cl at 3.74 Å]", "V": "6 Cl at 2.48 to 2.56 Å [VCl₆ octahedron, angles 82 to 99°]", "Cl1": "1 Li at 2.27 Å and 4 Tl (2 at 3.05 and 2 at 3.11 Å)", "Cl2": "1 V at 2.48 Å and 4 Tl (2 at 3.17 and 2 at 3.18 Å)", "Cl3": "1 Li at 2.44 Å, 2 V at 2.56 Å and 1 Tl at 3.37 Å", "Cl4": "2 V at 2.53 Å (99° apart) and 3 Tl (1 at 3.18 and 2 at 3.27 Å)", "Cl5": "2 Li at 2.33 Å, 1 V at 2.55 Å and 2 Tl at 3.51 and 3.55 Å"}, "shortest_distances_of_other_pairs_Å": {"Li–V": 3.39, "Li–Li": 3.84, "Tl–Tl": 3.84, "V–V": 3.84, "Tl–V": 3.99}, "lowest_mixture_of_other_formulas": [{"formula": "TlVCl3", "space_group": "Pnma", "share_of_atoms": 0.556, "formation_energy_eV_per_atom": -1.459, "structure_is_by_analogy": true}, {"formula": "LiCl", "space_group": "Fm-3m", "share_of_atoms": 0.222, "formation_energy_eV_per_atom": -2.07, "structure_is_from": "the Materials Project"}, {"formula": "TlCl", "space_group": "Pm-3m", "share_of_atoms": 0.222, "formation_energy_eV_per_atom": -1.158, "structure_is_from": "the Materials Project"}], "energy_above_that_mixture_meV_per_atom": 30}, "notes_on_the_results": {"notes": ["Through its 4 Cl, Li shares edges with 2 V, and corners with 2 Li (Li–Cl–Li 111°) and 9 Tl. Through its 8 Cl, Tl1 shares faces with 3 Tl and 1 V, edges with 1 Tl and 2 V, and corners with 5 Li, 6 Tl and 2 V. Through its 6 Cl, Tl2 shares a face with 1 Tl, edges with 3 Tl and 2 V, and corners with 4 Li, 6 Tl (Tl–Cl–Tl 113 to 156°) and 1 V. Through its 6 Cl, V shares a face with 1 Tl, edges with 2 Li, 4 Tl and 2 V, and corners with 3 Tl.", "The magnetic order is undecided, since the lowest states are too close to rank with confidence.", "The gap depends on the order: in r²SCAN+U+rVV10 and on the same k-points, another state, with opposed spins and no net moment, has a gap that is 0.05 eV wider.", "Occupations of the d shells' natural orbitals, out of 1 for each spin, with U = 1 eV on V: V, majority 0.99 × 3, 0.16, 0.14 and minority 0.12 × 2, 0.03 × 3.", "The band gap runs from the top of the valence bands at Γ in the majority spin to the bottom of the conduction bands at the zone-boundary point k = (0.5, 0.5, 0) in the other. The least direct gap within one spin lies at the zone-boundary point k = (0.5, 0.5, 0). Here k is in the reciprocal axes of the conventional cell."]}, "run_times": {"relaxation_and_ground_state": ["The learned potential PET-OMat, first guess at the structure, which DFT may not use (18 atoms): 6 s on 4 vCPUs (AMD EPYC).", "Our DFT code, r²SCAN+U+rVV10 single point, 6 runs (18 atoms): from 19 s (20 k-points, light settings) to 41 s (20 k-points, spin-polarised) on 4 vCPUs (Intel Xeon), summing to 3.0 min.", "Our DFT code, r²SCAN+U+rVV10 single point, 7 runs (spin-polarised, light settings): from 10 s (36 atoms, 10 k-points) to 25 s (18 atoms, 48 k-points) on 16 vCPUs, summing to 1.8 min.", "Our DFT code, r²SCAN+U+rVV10 relaxation, 3 runs (18 atoms, spin-polarised): from 26 s to 32 s (both of those: 120 k-points, 2 steps) on 16 vCPUs (Intel Xeon), summing to 86 s.", "Our DFT code, r²SCAN+U+rVV10 single point with band energies, 3 runs (18 atoms, spin-polarised): from 8 s (20 k-points, bands at 16 k-points) to 54 s (120 k-points, bands at 49 k-points) on 16 vCPUs, summing to 78 s.", "Our DFT code, r²SCAN+U+rVV10+SOC single point with band energies, 2 runs (18 atoms, 20 k-points): 15 s (bands at 16 k-points) and 24 s (with a search for the band edges over many further k-points) on 16 vCPUs.", "Together these used 95 vCPU-minutes."]}}